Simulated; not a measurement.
{"material": "amorphous SiO₂/largely crystalline HfO₂ with an oxide layer of 75% Tm and 25% Po", "family": "dipole layers between amorphous silica and largely crystalline hafnia", "design": {"dopant": "Po", "codopant": "Tm", "share": 75}, "added_cations_1e14_per_cm2": {"Po": 1.81, "Tm": 5.44}, "method": "Learned potentials made this structure. NEP89 quenched the two films, and PET-MAD relaxed them, and then, with every mass set to 25 u, melted the middle of the stack at 5000 K, held it at 3200 K for 4.5 ps, cooled it to 1400 K in 9 ps and then to 100 K, and relaxed it. r²SCAN in our DFT code at 500 eV (PAW, Γ point, dipole correction) then relaxed it for up to 12 steps, towards 0.12 eV/Å. Atoms tagged 0 stayed where the potentials put them, and those tagged 2 moved as one body. The undoped stacks' and crystalline oxides' values were calculated beforehand in our DFT code, with the same PAW files. A threshold shift is the vacuum step of a blank, which is the same stack with a layer of HfO₂, less this stack's. The learned potential is poor for open 4f shells, so it melted Lu in place of Tm, and only the DFT relaxation tells the two apart. There Tm is trivalent, with its 4f electrons held in the core, so their levels are left out of the gap.", "check_against_measurements": "This method missed its check: for six elements, differences between mean shifts were 0.32 V off, where 0.25 was allowed and predicting no change gives 0.44. That supports a large change's direction, and not its size. The other quantities are unchecked. No measured shift was compared for Po. No measured shift was compared for Tm.", "limits": "There is no silicon channel, gate metal or fixed charge, and the layer was put at the interface by hand. The potentials have no explicit long-range electrostatics. PET-MAD's energies favour large dipoles more than r²SCAN's do, so it probably exaggerates differences between layers. The slab's free faces can set its gap. The melt's height is fixed by an assumed volume for each oxide, which the added thickness mostly repeats.", "note": "This is one small glass. Its step scatters from glass to glass by 0.6 to 1.2 V, depending on the layer, so only the mean of many is a prediction. A state's shares are as our DFT code divides it among the atoms, and another division would give other shares.", "caution": "Some of these results are doubtful; see the notes after them.", "zero_of_the_shifts": "The blank only adds HfO₂ to HfO₂, which should shift nothing, yet its vacuum step lies 0.26 ± 0.05 V from that of the stack with no layer, for an unknown cause. So the zero of these shifts is unsure by about that much, and those from the blank were mostly more negative than the measured ones.", "threshold_shift_of_all_cells_V": {"mean": -0.529, "standard_error": 0.073, "cells": 125, "mean_from_the_stack_with_no_layer": -0.262}, "r2SCAN": {"vacuum_step_hafnia_less_silica_eV": -1.526, "slab_gap_eV": 2.082, "highest_filled_state_shares": {"O": 0.94, "Si": 0.01, "Hf": 0.04, "Tm": 0.01, "Po": 0.0}, "lowest_empty_state_shares": {"O": 0.47, "Si": 0.03, "Hf": 0.0, "Tm": 0.0, "Po": 0.49}, "threshold_shift_V": 0.157, "largest_force_left_eV_per_angstrom": 0.112, "dopants": {"Po": {"effective_coordination_number": 3.48, "oxygen_bond_angstrom": 2.129, "share_of_its_oxygens_on_Si": 0.86, "share_of_its_oxygens_on_Hf": 0.0}, "Tm": {"effective_coordination_number": 5.55, "oxygen_bond_angstrom": 2.213, "share_of_its_oxygens_on_Si": 0.57, "share_of_its_oxygens_on_Hf": 0.5}}, "Si_O_Si_bridges": 38, "oxygens_on_one_Si": 20, "O_O_bonds": 0}, "structure_from_the_learned_potentials": {"cell_angstrom": [10.5, 10.5, 29.0], "elements": "O O Si O O O O Si Si O O Si O O O Si O O Si Si Si O O Si O O O Si O O Si Si O O O O O Si Si O O O Si Si O O Si O O Si O O O O O O O O O Si O Si Si O O O O Si Si O O Si Hf O O O Hf Hf O O O Hf O Hf O Hf Hf O O Hf Hf O O O O Hf O O O O Hf Hf O Hf Hf O O O O O O O O O Hf Hf Hf Hf O O O O O Hf O O Hf O O O O Hf O O O Hf Hf O O O Hf O O O Tm O O Tm Tm O O Po O O O O Po O Tm Tm O O Tm O O", "tags": "100010111010110001101101111100110011101101010001000101011110010100001000112212121111212222222122211212122112112211121222122111111112122211221221111111111111111111111", "positions_angstrom": [[1.704, 3.603, 10.936], [0.514, 7.755, 7.902], [7.578, 5.099, 5.941], [5.448, 2.96, 7.295], [0.909, 1.278, 12.55], [6.96, 9.418, 5.724], [0.16, 6.714, 15.153], [4.746, 2.807, 12.967], [3.027, 0.3, 9.475], [1.35, 4.02, 5.356], [1.596, 5.369, 13.542], [0.034, 3.964, 6.341], [1.773, 1.049, 10.239], [2.976, 7.58, 13.769], [3.249, 5.728, 5.587], [6.077, 6.374, 8.194], [7.47, 6.648, 5.367], [9.642, 6.229, 9.426], [1.926, 2.079, 11.509], [3.808, 7.034, 6.351], [8.771, 3.752, 15.354], [4.395, 2.853, 14.512], [5.039, 7.69, 5.522], [7.61, 8.974, 11.514], [10.314, 4.071, 15.035], [7.582, 2.074, 10.008], [7.925, 10.002, 10.301], [8.286, 6.236, 10.349], [6.71, 7.757, 7.628], [0.316, 5.029, 7.532], [7.879, 0.736, 9.204], [2.194, 6.618, 12.679], [4.504, 6.445, 7.725], [2.979, 3.756, 7.428], [5.497, 4.173, 12.48], [3.909, 10.134, 10.606], [6.119, 8.762, 11.976], [4.164, 3.02, 8.252], [0.894, 5.311, 15.029], [7.6, 7.769, 14.872], [4.05, 3.232, 5.104], [1.884, 5.81, 9.36], [5.555, 2.891, 5.688], [7.535, 9.383, 14.476], [9.461, 0.794, 8.535], [3.743, 1.508, 8.66], [9.966, 0.881, 7.005], [5.867, 1.672, 12.549], [0.534, 10.145, 6.693], [2.902, 4.169, 5.836], [2.411, 9.718, 8.432], [6.726, 6.306, 9.694], [6.595, 4.036, 5.176], [0.169, 9.464, 17.063], [0.008, 2.388, 6.728], [3.431, 10.153, 14.056], [8.443, 7.631, 11.22], [3.422, 2.164, 12.168], [1.192, 7.723, 11.932], [0.559, 6.25, 8.543], [9.084, 4.483, 5.775], [2.506, 8.928, 14.58], [1.488, 8.949, 7.346], [4.014, 4.016, 9.628], [8.576, 0.774, 6.195], [6.12, 1.372, 5.513], [6.996, 5.216, 7.476], [7.029, 0.372, 6.45], [2.709, 4.786, 10.341], [2.605, 8.134, 6.46], [6.599, 0.377, 8.074], [6.583, 7.89, 6.003], [9.797, 0.77, 16.684], [5.455, 9.105, 20.091], [6.498, 5.541, 23.888], [1.579, 0.293, 22.082], [4.381, 3.776, 19.747], [2.69, 9.04, 22.364], [8.7, 9.933, 15.481], [9.356, 3.791, 21.884], [8.382, 2.035, 20.198], [1.631, 5.469, 18.553], [0.151, 1.122, 18.661], [1.915, 2.098, 17.979], [4.056, 2.043, 23.852], [1.706, 8.842, 18.246], [0.103, 0.29, 23.469], [4.109, 0.294, 21.888], [9.304, 2.043, 23.844], [2.693, 2.043, 22.373], [7.94, 5.54, 22.36], [9.303, 5.546, 23.84], [6.499, 9.036, 23.889], [2.761, 0.115, 18.258], [1.247, 2.041, 23.896], [5.354, 0.287, 23.473], [4.106, 3.79, 21.889], [2.942, 9.013, 20.19], [2.876, 7.169, 18.318], [6.825, 3.788, 22.081], [4.314, 7.261, 19.741], [5.353, 7.288, 23.466], [8.54, 2.392, 16.211], [5.354, 3.789, 23.474], [7.942, 2.04, 22.366], [0.231, 5.622, 20.075], [8.093, 5.192, 15.94], [1.576, 3.791, 22.083], [5.438, 5.501, 19.726], [5.607, 3.582, 17.869], [9.353, 7.29, 21.877], [6.826, 0.289, 22.079], [5.504, 5.513, 15.77], [5.571, 2.003, 19.931], [6.955, 2.129, 18.493], [0.101, 3.791, 23.472], [6.766, 9.057, 18.608], [2.69, 5.542, 22.366], [1.245, 5.543, 23.89], [9.357, 0.294, 21.881], [0.318, 7.038, 18.013], [4.104, 7.288, 21.882], [6.498, 2.037, 23.892], [4.182, 0.273, 19.742], [8.162, 0.296, 18.21], [2.957, 2.02, 20.13], [9.464, 0.138, 19.838], [8.074, 3.818, 18.389], [5.577, 0.189, 17.971], [7.854, 3.718, 13.97], [0.218, 9.011, 19.77], [0.101, 7.29, 23.464], [8.148, 9.008, 20.211], [1.572, 7.291, 22.072], [4.056, 9.039, 23.839], [7.94, 9.04, 22.358], [9.464, 3.971, 19.788], [8.206, 7.518, 18.073], [6.824, 7.29, 22.071], [1.248, 9.038, 23.889], [9.538, 7.256, 19.698], [9.305, 9.041, 23.834], [4.054, 5.543, 23.844], [8.22, 5.638, 20.179], [3.975, 3.979, 16.203], [0.92, 9.358, 14.199], [3.557, 1.969, 16.787], [7.326, 3.198, 11.744], [4.288, 0.176, 16.076], [6.091, 10.049, 14.698], [8.318, 9.603, 12.944], [0.349, 9.669, 12.298], [8.238, 5.001, 11.354], [0.528, 3.674, 18.53], [1.977, 5.044, 16.232], [3.096, 5.831, 11.56], [6.795, 5.691, 14.238], [2.756, 8.968, 16.176], [9.473, 7.869, 16.285], [6.765, 5.58, 17.96], [0.927, 1.699, 16.293], [5.608, 7.518, 18.107], [4.84, 10.315, 12.449], [2.938, 5.5, 20.254], [3.048, 3.952, 18.253]]}, "structure_after_r2SCAN": {"cell_angstrom": [10.5, 10.5, 29.0], "elements": "O O Si O O O O Si Si O O Si O O O Si O O Si Si Si O O Si O O O Si O O Si Si O O O O O Si Si O O O Si Si O O Si O O Si O O O O O O O O O Si O Si Si O O O O Si Si O O Si Hf O O O Hf Hf O O O Hf O Hf O Hf Hf O O Hf Hf O O O O Hf O O O O Hf Hf O Hf Hf O O O O O O O O O Hf Hf Hf Hf O O O O O Hf O O Hf O O O O Hf O O O Hf Hf O O O Hf O O O Tm O O Tm Tm O O Po O O O O Po O Tm Tm O O Tm O O", "tags": "100010111010110001101101111100110011101101010001000101011110010100001000112212121111212222222122211212122112112211121222122111111112122211221221111111111111111111111", "positions_angstrom": [[1.792, 3.558, 10.787], [0.514, 7.755, 7.902], [7.578, 5.099, 5.941], [5.448, 2.96, 7.295], [0.828, 1.429, 12.483], [6.96, 9.418, 5.724], [0.18, 6.76, 14.863], [4.852, 2.719, 12.908], [3.156, 0.224, 9.445], [1.35, 4.02, 5.356], [1.561, 5.434, 13.224], [0.034, 3.964, 6.341], [1.948, 0.839, 10.418], [3.01, 7.603, 13.619], [3.249, 5.728, 5.587], [6.077, 6.374, 8.194], [7.47, 6.648, 5.367], [9.647, 6.146, 9.383], [1.976, 2.1, 11.516], [3.808, 7.034, 6.351], [8.802, 3.83, 15.126], [4.686, 2.493, 14.49], [5.039, 7.69, 5.522], [7.721, 8.99, 11.4], [10.346, 4.115, 14.783], [7.631, 2.204, 9.844], [7.847, 10.116, 10.264], [8.315, 6.287, 10.302], [6.71, 7.757, 7.628], [0.316, 5.029, 7.532], [7.873, 0.8, 9.144], [2.245, 6.705, 12.467], [4.504, 6.445, 7.725], [2.979, 3.756, 7.428], [5.492, 4.165, 12.538], [4.196, 10.02, 10.391], [6.296, 8.595, 11.953], [4.164, 3.02, 8.252], [0.917, 5.361, 14.737], [7.668, 7.847, 14.621], [4.05, 3.232, 5.104], [1.905, 5.816, 9.319], [5.555, 2.891, 5.688], [7.626, 9.454, 14.241], [9.461, 0.794, 8.535], [3.743, 1.508, 8.66], [9.966, 0.881, 7.005], [5.93, 1.673, 12.252], [0.534, 10.145, 6.693], [2.902, 4.169, 5.836], [2.411, 9.718, 8.432], [6.744, 6.319, 9.688], [6.595, 4.036, 5.176], [0.253, 9.604, 16.765], [0.008, 2.388, 6.728], [3.459, 10.192, 13.716], [8.63, 7.742, 10.996], [3.436, 2.225, 12.212], [1.337, 7.867, 11.689], [0.559, 6.25, 8.543], [9.084, 4.483, 5.775], [2.566, 9.001, 14.36], [1.488, 8.949, 7.346], [4.098, 4.037, 9.588], [8.576, 0.774, 6.195], [6.12, 1.372, 5.513], [6.996, 5.216, 7.476], [7.029, 0.372, 6.45], [2.774, 4.798, 10.263], [2.605, 8.134, 6.46], [6.599, 0.377, 8.074], [6.583, 7.89, 6.003], [9.89, 0.883, 16.398], [5.502, 9.276, 19.738], [6.543, 5.69, 23.547], [1.624, 0.442, 21.741], [4.45, 3.913, 19.418], [2.735, 9.189, 22.023], [8.744, 10.04, 15.252], [9.401, 3.94, 21.543], [8.411, 2.182, 19.855], [1.688, 5.63, 18.25], [0.175, 1.293, 18.362], [1.938, 2.262, 17.724], [4.101, 2.192, 23.512], [1.797, 8.986, 17.944], [0.149, 0.438, 23.128], [4.154, 0.442, 21.547], [9.35, 2.191, 23.503], [2.738, 2.191, 22.032], [7.985, 5.689, 22.019], [9.348, 5.694, 23.499], [6.545, 9.185, 23.548], [2.756, 0.274, 18.007], [1.292, 2.19, 23.555], [5.4, 0.436, 23.132], [4.152, 3.939, 21.548], [2.997, 9.127, 19.856], [2.95, 7.298, 17.975], [6.871, 3.937, 21.74], [4.369, 7.404, 19.41], [5.398, 7.437, 23.126], [8.545, 2.485, 16.006], [5.399, 3.938, 23.133], [7.987, 2.189, 22.025], [0.28, 5.78, 19.762], [8.152, 5.291, 15.67], [1.622, 3.94, 21.742], [5.488, 5.639, 19.421], [5.69, 3.755, 17.537], [9.399, 7.438, 21.536], [6.871, 0.438, 21.738], [5.559, 5.617, 15.434], [5.617, 2.129, 19.549], [7.054, 2.276, 18.131], [0.146, 3.939, 23.131], [6.808, 9.205, 18.26], [2.735, 5.691, 22.026], [1.291, 5.692, 23.549], [9.403, 0.443, 21.54], [0.379, 7.179, 17.694], [4.149, 7.437, 21.542], [6.544, 2.186, 23.552], [4.24, 0.436, 19.392], [8.212, 0.419, 17.89], [2.999, 2.192, 19.812], [9.498, 0.268, 19.516], [8.152, 3.97, 18.066], [5.625, 0.317, 17.583], [7.886, 3.742, 13.766], [0.258, 9.163, 19.441], [0.146, 7.439, 23.123], [8.182, 9.149, 19.877], [1.618, 7.44, 21.731], [4.102, 9.187, 23.498], [7.985, 9.188, 22.018], [9.518, 4.129, 19.468], [8.264, 7.666, 17.755], [6.869, 7.439, 21.73], [1.293, 9.186, 23.548], [9.597, 7.413, 19.376], [9.35, 9.19, 23.493], [4.1, 5.692, 23.503], [8.262, 5.793, 19.825], [4.078, 4.059, 15.945], [0.976, 9.415, 13.979], [3.627, 2.128, 16.671], [7.357, 3.273, 11.619], [4.381, 0.475, 15.689], [6.185, 10.146, 14.367], [8.479, 9.669, 12.754], [0.471, 9.802, 12.087], [8.218, 5.166, 11.43], [0.584, 3.842, 18.223], [2.05, 5.106, 15.882], [3.209, 5.871, 11.428], [6.895, 5.781, 13.991], [2.854, 9.147, 15.93], [9.561, 7.983, 16.011], [6.848, 5.734, 17.696], [1.011, 1.818, 15.996], [5.672, 7.644, 17.794], [5.024, 10.224, 12.28], [2.986, 5.664, 19.929], [3.116, 4.147, 17.94]]}, "notes_on_the_results": {"known_limit": "Where our DFT code holds a lanthanide's 4f shell in the core, it uses pslibrary's PAW files with an added f projector. That projector was set by agreement with VASP, so a repeat in VASP isn't wholly independent. "}, "run_times": ["melt and quench of 2 cells with the learned potential PET-MAD, 64 runs (165 atoms): 2,279 to 7,648 s each on 4 vCPUs (AMD EPYC, Intel Xeon).", "r²SCAN relaxation in our DFT code, 127 runs (165 atoms): 363 to 1,879 s each on 16 vCPUs (AMD EPYC, Intel Xeon).", "HSE06 single point in our DFT code, 4 runs (165 atoms): 775 to 1,304 s each on 16 vCPUs (AMD EPYC, Intel Xeon)."]}